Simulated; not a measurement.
{"formula": "LaMg4Sn2", "space_group": "P4_2/mnm", "property": "orbital make-up of the electronic states", "method": {"name": "r²SCAN, with Löwdin's projections of the states", "program": "our DFT code", "known_error": "In our tests on 61 crystals, our DFT code and VASP agreed within 0.05 eV on a centre and 1 point on a share nine times in ten, but another choice of orbitals often changes a share by 10 to 60% of itself, and typically moves a centre by 0.1 eV, or by 0.3 for an early metal's d and 0.7 for a metal's p."}, "notes": ["Our DFT code projects the states on free atoms' orbitals, made orthogonal by Löwdin's method, and our own script averages over energy, so counts and shares are approximate.", "A shell's centre is the mean energy of the middle 80% of its filled states, over all its element's atoms, and its marks are the means around their 10% and 90% points. Its count includes its share of the bonds, so a formally empty shell has one too.", "Energies are from the Fermi level, and states are counted down to −12 eV, or −17 for La 5d, Sn 5s and Sn 5p. A shell may have gaps between its marks, so its centre is a mean and needn't be a level. Weight in a distant band can pull a mark far out, and the centre too.", "Densities of states are of both spins, and are converged to about 5%, except beside narrow peaks and in dips. Those at the Fermi level are averaged over about 0.1 eV, so beside a steep edge they take in its tail.", "The d shell of La is wide enough to take in part of the neighbours' states, so its weight in the filled states and at the Fermi level can be too high.", "The f shell of La is empty in the free atom, so its count is mixed in from other states, and its weight in the filled states and at the Fermi level depends much on the projection.", "These states are calculated without spin–orbit coupling, which would split Sn 5p."], "caution": "Some of these results are doubtful; see the notes after them.", "values": {"filled_shells": {"La 5d": {"electrons_per_atom": 2.4, "centre_eV": -1.98, "lower_mark_eV": -6.1, "upper_mark_eV": -0.3}, "La 4f": {"electrons_per_atom": 0.1, "centre_eV": -1.38, "lower_mark_eV": -3.8, "upper_mark_eV": -0.2}, "Sn 5s": {"electrons_per_atom": 1.6, "centre_eV": -7.83, "lower_mark_eV": -8.7, "upper_mark_eV": -4.0}, "Sn 5p": {"electrons_per_atom": 4.0, "centre_eV": -2.61, "lower_mark_eV": -4.6, "upper_mark_eV": -1.1}}, "states_at_the_fermi_level_per_eV_per_atom": 0.31, "mean_states_per_eV_per_atom_in_ranges_from_the_fermi_level": {"−1.5 to 0 eV": 0.37, "−0.3 to 0 eV": 0.29, "0 to 0.3 eV": 0.35, "0 to 1.5 eV": 0.88}, "shares_at_the_fermi_level_percent": {"La 5d": 37, "Sn 5p": 15, "La 4f": 4, "Sn 5s": 2, "the rest": 42}, "states_at_the_fermi_level_per_eV_per_atom_of_its_element": {"La 5d": 0.8, "La 4f": 0.094, "Sn 5s": 0.021, "Sn 5p": 0.16}}, "structure": {"cell": {"a": 8.81, "c": 4.574}, "sites": [["La", "2a", 0, 0, 0], ["Mg", "8i", 0.153, 0.5928, 0], ["Sn", "4f", 0.2956, 0.2956, 0]], "relaxed_in": "r²SCAN", "starting_structure": "a calculated one from the Open Quantum Materials Database"}, "ground_state": {"method": "r²SCAN", "program": "our DFT code", "energy_above_hull_meV_per_atom": 19, "magnetic_order": "none"}, "notes_on_the_results": {"notes": ["Within 1.5 eV of the Fermi level the density of states, per eV and atom and averaged over about 0.1 eV, is highest (4.35) at the upper end of that range. Within 1.5 eV of the Fermi level it is lowest (0.27) at −1.35 eV.", "The rest of the states lies in shells that aren't named, such as most elements' outer s, or in no orbital, as between the atoms. At the Fermi level it is so large that the named shells are a poor description. Most metals' empty p shells aren't projected on, so their neighbours' counts and shares take in part of that weight."]}, "run_times": {"this_property": ["Our DFT code, r²SCAN single point with density of states (14 atoms, 128 k-points, 896-point k-mesh for the density of states): 36 s on 16 vCPUs (AMD EPYC)."]}}